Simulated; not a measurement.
{"defect": "a vacancy of Si", "place": "3.4 Å into the Si from interface 1, Si(001) under Si₄O₅N₂", "stack": "Si₄O₅N₂ on Si(001)", "series": ["the Si vacancy in a stack of Si₄O₅N₂ on Si(001), by its depth at interface 1, Si(001) under Si₄O₅N₂"], "model": "The clean cell has 236 atoms and is 11.5 × 11.5 Å in the plane. It repeats 18 Å of Si and 11 Å of amorphous Si₄O₅N₂, with no vacuum. In the plane the Si has r²SCAN's lattice constant (a = 5.444 Å). The film is one small, fully bonded network of about 2.4 g/cm³, which stands in for the glass. The channel's atoms with one, two and three bonds to O or N number 4, 4 and 1 at interface 1, and 4, 5 and 3 at interface 2. The cell is one of 48 networks that were annealed by switching bonds under a model of springs, with six H atoms on chosen sorts of site. The learned potential PET-MAD relaxed the lowest, and r²SCAN chose among eight for a low energy, a clean gap, a small field in the channel and a usual density. The cell was aged until 47 anneals and pushes with PET-MAD proposed nothing that r²SCAN put 0.01 eV lower. r²SCAN then relaxed its atoms and its period. A real interface has many local structures, and this is only one.", "method": "Plane-wave PAW DFT in our DFT code, with waves that fade out about a cutoff of 510 eV and end at 561, the one k-point (¼, ¼, ¼) and 0.01 eV of Gaussian smearing. The meta-GGA r²SCAN and the screened hybrid HSE06 each relaxed all the atoms, at a fixed lattice. The learned potential PET-MAD, which knows no charge, relaxed 66 starts near this site and proposed 20 forms. Rough neutral single points, and then the relaxed states' orbitals, suggested which charges could be stable with the Fermi level between about -0.2 and 1.4 eV on HSE06's scale below. No charge past ±4 was tried, nor past ±2 in a cell that differs from the clean one only by an O atom or an added H. r²SCAN relaxed the likeliest forms, and some that were built by rule, with the charge +2, +1, 0, −1, −2, −3 or −4. In each charge that it held, it also relaxed any new form among the lowest two that another learned potential found from those forms and 32 or more distortions. That search had two rounds, whose starts and forms are counted together, repeats included. The second had more and other distortions, and handed up to twice as many forms to r²SCAN. HSE06 relaxed the lowest of them and further starts, with the charge +2, +1, 0, −1, −2, −3 or −4. Each charge's lowest state was then solved again, in every functional, with a free spin and a search for lower electronic states. A charge counts only if it stays at the defect. Its periodic images are removed by this study's own solution of Komsa and Pasquarello's model, with a Gaussian charge and a fitted dipole between layers of calculated permittivity, lined up at the far atoms. As a check, HSE06 relaxed each state again in a cell of twice the area, without that search. A layer's band edges are calculated apart, in the same functional on a k-mesh, and lined up by the potential at its inner atoms. They are the bulk material's, and lack a thin layer's confinement, though a monolayer's are those of the lone sheet. A crystal's have r²SCAN's shift from spin–orbit coupling, which nothing else has, and a glass's lie in the tails of its bands. No energy has vibrations or temperature.", "known_errors": "Against 10 measured levels of dangling bonds at Si and SiC under SiO₂, HSE06 was 0.58 eV off on average (28% of the gap). That failed our check, as it did no better between like cases than predicting no change. On Si its +1/0 levels were on average 0.31 eV too low (28%), and its 0/−1 levels 0.13 eV too high (12%). On SiC those of a C adatom over a second-layer C, which may not be the measured centre, were 2.01 eV too high (62%). Against 46 measured levels of main-group defects in bulk crystals, placed in the middle of such stacks' channels, HSE06 gave a value for 43, and was 0.13 eV off on average (7% of the gap). That missed our marks, but beat predicting no change between like cases. Against 24 measured levels of transition metals placed likewise, HSE06 was 0.18 eV off on average (13% of the gap). That passed our check. Against 9 measured levels in insulators, which are less surely assigned, HSE06 gave a value for 7, and was 0.54 eV off on average (8% of the insulator's calculated gap), mostly too low. That missed our marks, but beat predicting no change between like cases. Against 36 measured valence offsets at insulators, HSE06 was 0.73 eV off on average (36% of their size), mostly too low. That missed our marks, but beat predicting no change between like cases. HSE06's isotropic hyperfine couplings were a median of 22% from 9 measured ones. That missed our marks, but beat predicting no change between like cases. A 4×4 k-mesh moved r²SCAN's formation energies of seven defects by up to 0.03 eV (about 1%) in a stack on Si that is 12 Å wide, and a Si vacancy's by 0.18 eV (about 5%) in one of 11 Å. The search for forms had one round unless the method says two, and it can miss a lower one, above all in a glass. After one round, a harder search put some charge over 0.1 eV lower in r²SCAN in 18 of 70 random defects, by 0.55 eV on average (19% of those formation energies) and up to 1.3. After two, a third round did so in 8 of 50 others, by 0.47 eV on average (23% of those formation energies) and up to 1.0. A state with fewer than two unpaired electrons had our DFT code's light search for lower electronic states, and its standard one lowered none of 180 such states. In 139 defects, VASP's r²SCAN levels on the same structures differed by 0.02 eV on average (0.8% of the first layer's HSE06 gap).", "notes": ["In HSE06's charge −3 every held start rebonded, so that the defect left the site at which it was made, or spread into the glass. A level to a charge that stayed includes that rearrangement, which needn't be undone when the carrier returns.", "In r²SCAN charge +2 lies 0.63 eV lower, by its relaxation alone, once the defect has moved to a site nearby, which isn't counted here.", "In r²SCAN charge +1 lies 0.58 eV lower, by its relaxation alone, once the defect has moved to a site nearby, which isn't counted here.", "In r²SCAN charge 0 lies 0.37 eV lower, by its relaxation alone, once the defect has moved to a site nearby, which isn't counted here.", "In r²SCAN charge −1 lies 0.28 eV lower, by its relaxation alone, once the defect has moved to a site nearby, which isn't counted here.", "In r²SCAN charge −2 lies 0.20 eV lower, by its relaxation alone, once the defect has moved to a site nearby, which isn't counted here.", "In charge −2 the atoms ended in different forms in HSE06 and r²SCAN, so part of their difference is one of structure.", "A cell of twice the area moves HSE06's energy of charge −2 by -0.17 eV, so the values aren't converged to better than that.", "HSE06's charge 0 has opposed spins, and is a broken-symmetry state.", "At a level outside the gap of Si, one of the two charges would in time give its carrier to those bands. It stays at the defect here, since this thin cell's gap is wider or its own atoms hold it."], "conventions": "Edges, levels and orbitals count from each functional's own valence edge of Si, where that layer comes nearest to the defect. A formation energy has the Fermi level there, and exchanges atoms with Si. A solid element has its r²SCAN structure, a dense k-mesh, and no spin unless it's Cr, Mn, Fe, Co or Ni. Atoms keep their numbers in the clean stack. The near atoms' places count from the defect's centre, with z across the layers. Each is at its periodic image nearest that, so a bond may cross the cell's edge. An IAO charge is an atom's charge in our DFT code's intrinsic atomic orbitals. A distortion includes any shift of whole layers against each other, which so small a cell can exaggerate.", "the_site_in_the_clean_stack_in_HSE06": {"atoms": [{"atom": "Si94", "bonds_angstrom": ["Si 2.372", "Si 2.372", "Si 2.395", "Si 2.399"], "bond_angles_degrees": [106.3, 107.1, 109.4, 110.3, 110.3, 113.2], "iao_charge": 0.01}], "distances_between_its_neighbours_angstrom": [3.81, 3.82, 3.89, 3.92, 3.94, 3.98]}, "band_edges_eV": {"HSE06": {"Si": {"valence": 0.0, "conduction": 1.13}, "amorphous Si₄O₅N₂": {"valence": -2.5, "conduction": 3.5}}, "HISS": {"Si": {"valence": 0.0, "conduction": 1.41}, "amorphous Si₄O₅N₂": {"valence": -2.83, "conduction": 4.03}}, "TASK": {"Si": {"valence": 0.0, "conduction": 1.0}, "amorphous Si₄O₅N₂": {"valence": -2.38, "conduction": 4.24}}, "r²SCAN": {"Si": {"valence": 0.0, "conduction": 0.76}, "amorphous Si₄O₅N₂": {"valence": -2.11, "conduction": 2.93}}, "G₀W₀ from HSE06, in the bulk crystal, on HSE06's scale, with no like correction to the defect's levels": {"known_error": "G₀W₀'s edges aren't shown to be better than the hybrids'. It has no vertex terms or vibrations, its gap of Si is 1.41 eV, or 26% over the 1.12 measured at room temperature, and a start from r²SCAN made seven crystals' gaps 6 to 15% narrower.", "Si": {"valence": -0.55, "conduction": 0.86}}}, "lowest held charges as the Fermi level rises through the gap of Si": {"HSE06": ["+1", "0", "−1"], "HISS": ["+1", "0", "−1"], "TASK": ["0", "−1", "−2"], "r²SCAN": ["0", "−1"]}, "charge_transition_levels": [{"charges": "+2/+1", "eV": {"HSE06": -0.14, "HISS": -0.06, "TASK": -0.42, "r²SCAN": -0.25}, "against Si": {"under the valence edge": ["HSE06", "HISS", "TASK", "r²SCAN"]}, "in_HSE06": {"both_charges_can_be_the_lowest": true, "mass_weighted_distortion_angstrom_root_u": 2.7, "from the edges of Si, eV": {"over_valence": -0.14, "under_conduction": 1.27}, "from the edges of amorphous Si₄O₅N₂, eV": {"over_valence": 2.36, "under_conduction": 3.64}, "at the fixed atoms of charge +2": {"vertical_level_eV": 0.03, "relaxation_energy_eV": 0.17}, "eV in a cell of twice the area": -0.18}}, {"charges": "+1/0", "eV": {"HSE06": 0.08, "HISS": 0.19, "TASK": -0.18, "r²SCAN": -0.1}, "against Si": {"in the gap": ["HSE06", "HISS"], "under the valence edge": ["TASK", "r²SCAN"]}, "in_HSE06": {"both_charges_can_be_the_lowest": true, "mass_weighted_distortion_angstrom_root_u": 2.1, "from the edges of Si, eV": {"over_valence": 0.08, "under_conduction": 1.04}, "from the edges of amorphous Si₄O₅N₂, eV": {"over_valence": 2.59, "under_conduction": 3.42}, "at the fixed atoms of charge +1": {"vertical_level_eV": 0.29, "relaxation_energy_eV": 0.21}, "at the fixed atoms of charge 0": {"vertical_level_eV": -0.1, "relaxation_energy_eV": 0.18}, "eV in a cell of twice the area": 0.09}}, {"charges": "0/−1", "eV": {"HSE06": 0.73, "HISS": 1.08, "TASK": 0.54, "r²SCAN": 0.53}, "against Si": {"in the gap": ["HSE06", "HISS", "TASK", "r²SCAN"]}, "in_HSE06": {"both_charges_can_be_the_lowest": true, "from the edges of Si, eV": {"over_valence": 0.73, "under_conduction": 0.4}, "from the edges of amorphous Si₄O₅N₂, eV": {"over_valence": 3.23, "under_conduction": 2.77}, "at the fixed atoms of charge 0": {"vertical_level_eV": 1.02, "relaxation_energy_eV": 0.29}, "at the fixed atoms of charge −1": {"vertical_level_eV": 0.46, "relaxation_energy_eV": 0.27}, "eV in a cell of twice the area": 0.69}}, {"charges": "−1/−2", "eV": {"HSE06": 1.13, "HISS": 1.5, "TASK": 0.99, "r²SCAN": 0.82}, "against Si": {"over the conduction edge": ["HSE06", "HISS", "r²SCAN"], "in the gap": ["TASK"]}, "in_HSE06": {"both_charges_can_be_the_lowest": true, "note": "The two charges differ in their bonds, so the distortion and any relaxation energy include that rebonding, which may have a barrier.", "from the edges of Si, eV": {"over_valence": 1.13, "under_conduction": 0.0}, "from the edges of amorphous Si₄O₅N₂, eV": {"over_valence": 3.63, "under_conduction": 2.37}, "at the fixed atoms of charge −1": {"vertical_level_eV": 1.45, "relaxation_energy_eV": 0.32}, "at the fixed atoms of charge −2": {"vertical_level_eV": 0.88, "relaxation_energy_eV": 0.25}, "eV in a cell of twice the area": 1.0}}, {"charges": "−2/−3", "eV": {"HSE06": 1.37, "HISS": 1.76, "TASK": 1.29, "r²SCAN": 1.14}, "against Si": {"over the conduction edge": ["HSE06", "HISS", "TASK", "r²SCAN"]}, "in_HSE06": {"both_charges_can_be_the_lowest": true, "note": "The two charges differ in their bonds, so the distortion and any relaxation energy include that rebonding, which may have a barrier.", "from the edges of Si, eV": {"over_valence": 1.37, "under_conduction": -0.24}, "from the edges of amorphous Si₄O₅N₂, eV": {"over_valence": 3.87, "under_conduction": 2.13}, "at the fixed atoms of charge −3": {"vertical_level_eV": 1.4}, "eV in a cell of twice the area": 1.51}}], "U = E(q+1) + E(q−1) − 2E(q), in eV, by q": {"+1": {"HSE06": 0.22, "HISS": 0.25, "TASK": 0.23, "r²SCAN": 0.15}, "0": {"HSE06": 0.65, "HISS": 0.88, "TASK": 0.73, "r²SCAN": 0.62}, "−1": {"HSE06": 0.4, "HISS": 0.42, "TASK": 0.44, "r²SCAN": 0.29}}, "charge_states": [{"charge": "+2", "formation_energy_eV": {"HSE06": 4.39, "HISS": 4.5, "r²SCAN": 4.48}, "in_HSE06": {"net_spin_moment_mu_B": 0, "atoms": [{"atom": "Si104", "bonds_angstrom": {"Si97": 2.372, "Si113": 2.429, "Si112": 2.461}, "bond_angles_degrees": [94.6, 99.1, 110.3], "iao_charge": -0.1, "iao_charge_in_the_clean_stack": -0.08}, {"atom": "Si84", "bonds_angstrom": {"Si77": 2.374, "Si96": 2.408, "Si75": 2.537}, "bond_angles_degrees": [95.0, 105.5, 110.0], "iao_charge": -0.01, "iao_charge_in_the_clean_stack": 0.01}, {"atom": "Si82", "bonds_angstrom": {"Si76": 2.315, "Si74": 2.32, "Si91": 2.325}, "bond_angles_degrees": [115.5, 117.1, 119.0], "iao_charge": 0.19, "iao_charge_in_the_clean_stack": 0.01}, {"atom": "Si102", "bonds_angstrom": {"Si111": 2.328, "Si110": 2.333, "Si95": 2.345}, "bond_angles_degrees": [102.5, 106.6, 134.9], "iao_charge": 0.09, "iao_charge_in_the_clean_stack": -0.08}], "distances_across_the_defect_angstrom": {"Si104–Si84": 2.94, "Si84–Si82": 4.07, "Si104–Si82": 4.15, "Si84–Si102": 4.27, "Si104–Si102": 4.3, "Si82–Si102": 4.82}, "largest_move_of_a_host_atom_angstrom": {"within 5 Å": 0.55, "beyond": 0.18}, "localised_orbitals": [{"eV": 0.06, "spin": "both", "filling": 0.0, "share_on_the_near_atoms": 0.64, "largest_shares": {"Si82": 0.34}}, {"eV": 0.26, "spin": "both", "filling": 0.0, "share_on_the_near_atoms": 0.63, "largest_shares": {"Si102": 0.34}}, {"eV": 0.61, "spin": "both", "filling": 0.0, "share_on_the_near_atoms": 0.67, "largest_shares": {"Si84": 0.19, "Si104": 0.17, "Si75": 0.07, "Si102": 0.05}}], "included_correction_for_periodic_images_eV": 0.21, "near_atoms_angstrom": {"Si104": [0.26, 1.78, 0.99], "Si84": [1.69, 0.35, -1.14], "Si82": [-2.32, 0.04, -1.76], "Si102": [0.05, -2.48, 1.6], "Si112": [-1.77, 2.03, 2.36], "Si75": [1.72, -1.61, -2.75], "Si96": [3.79, 0.23, 0.04], "Si97": [-0.01, 3.84, -0.14], "Si95": [-0.03, -3.86, -0.29], "Si113": [1.93, 1.99, 2.75], "Si77": [1.81, 2.01, -2.83], "Si91": [-3.94, -0.03, -0.09], "O207": [1.66, 0.6, 3.63], "Si74": [-2.02, -1.94, -2.94], "Si76": [-1.98, 2.02, -2.91], "Si110": [-2.11, -2.66, 2.46], "Si111": [2.2, -2.68, 2.48]}}, "change of HSE06's formation energy in a cell of twice the area, eV": 0.03}, {"charge": "+1", "formation_energy_eV": {"HSE06": 4.25, "HISS": 4.44, "r²SCAN": 4.23}, "in_HSE06": {"net_spin_moment_mu_B": 1, "atoms": [{"atom": "Si104", "bonds_angstrom": {"Si97": 2.38, "Si113": 2.432, "Si112": 2.465}, "bond_angles_degrees": [94.0, 98.5, 109.5], "iao_charge": -0.07, "iao_charge_in_the_clean_stack": -0.08}, {"atom": "Si84", "bonds_angstrom": {"Si77": 2.375, "Si96": 2.411, "Si75": 2.553}, "bond_angles_degrees": [94.6, 103.9, 110.3], "iao_charge": 0.0, "iao_charge_in_the_clean_stack": 0.01}, {"atom": "Si82", "bonds_angstrom": {"Si76": 2.319, "Si74": 2.322, "Si91": 2.322}, "bond_angles_degrees": [115.4, 117.3, 119.5], "iao_charge": 0.2, "iao_charge_in_the_clean_stack": 0.01}, {"atom": "Si102", "bonds_angstrom": {"Si110": 2.34, "Si95": 2.373, "Si111": 2.381}, "bond_angles_degrees": [95.5, 97.5, 122.1], "iao_charge": -0.14, "iao_charge_in_the_clean_stack": -0.08}], "distances_across_the_defect_angstrom": {"Si104–Si84": 2.87, "Si104–Si102": 3.9, "Si84–Si102": 3.93, "Si84–Si82": 4.08, "Si104–Si82": 4.16, "Si82–Si102": 4.51}, "largest_move_of_a_host_atom_angstrom": {"within 5 Å": 0.53, "beyond": 0.2}, "hirshfeld_spins": {"Si102": 0.5}, "hyperfine_couplings_MHz": [{"atom": "Si102", "isotope": "Si-29", "isotropic": -276.5, "principal_values": [-399.1, -217.0, -213.6]}, {"atom": "Si114", "isotope": "Si-29", "isotropic": -50.0, "principal_values": [-62.5, -44.5, -42.9]}, {"atom": "Si109", "isotope": "Si-29", "isotropic": -42.3, "principal_values": [-53.1, -37.4, -36.4]}, {"atom": "Si84", "isotope": "Si-29", "isotropic": -23.1, "principal_values": [-27.4, -21.4, -20.5]}], "localised_orbitals": [{"eV": 0.32, "spin": "down", "filling": 0.0, "share_on_the_near_atoms": 0.65, "largest_shares": {"Si82": 0.38}}, {"eV": 0.33, "spin": "up", "filling": 0.0, "share_on_the_near_atoms": 0.64, "largest_shares": {"Si82": 0.39}}, {"eV": 0.85, "spin": "down", "filling": 0.0, "share_on_the_near_atoms": 0.65, "largest_shares": {"Si102": 0.18, "Si84": 0.12, "Si104": 0.1, "Si75": 0.05}}], "included_correction_for_periodic_images_eV": 0.04, "near_atoms_angstrom": {"Si104": [0.29, 1.77, 0.97], "Si84": [1.69, 0.37, -1.11], "Si102": [0.02, -2.09, 1.46], "Si82": [-2.33, 0.03, -1.75], "Si112": [-1.75, 2.01, 2.34], "Si75": [1.72, -1.6, -2.72], "Si95": [-0.04, -3.78, -0.19], "Si96": [3.79, 0.21, 0.05], "Si97": [0.0, 3.87, -0.12], "Si113": [1.94, 1.99, 2.74], "Si77": [1.82, 2.02, -2.82], "Si91": [-3.94, -0.05, -0.08], "Si76": [-1.97, 2.02, -2.9], "O207": [1.67, 0.61, 3.63], "Si74": [-2.02, -1.95, -2.93], "Si110": [-2.04, -2.64, 2.42], "Si111": [2.09, -2.7, 2.47]}}, "change of HSE06's formation energy in a cell of twice the area, eV": -0.01, "higher_forms_without_the_electronic_search": {"r²SCAN": [{"eV_higher": 0.41, "net_spin_moment_mu_B": 1, "new_bonds_angstrom": {"Si102–Si104": 2.5}, "broken_bonds_angstrom": {"Si97–Si104": 3.65}}, {"eV_higher": 0.5, "net_spin_moment_mu_B": 1, "new_bonds_angstrom": {"Si104–H119": 1.51}, "broken_bonds_angstrom": {"Si112–H119": 2.82}}]}}, {"charge": "0", "formation_energy_eV": {"HSE06": 4.33, "HISS": 4.64, "r²SCAN": 4.13}, "in_HSE06": {"net_spin_moment_mu_B": 0, "atoms": [{"atom": "Si104", "bonds_angstrom": {"Si97": 2.385, "Si113": 2.423, "Si112": 2.473}, "bond_angles_degrees": [92.8, 98.2, 109.3], "iao_charge": -0.06, "iao_charge_in_the_clean_stack": -0.08}, {"atom": "Si84", "bonds_angstrom": {"Si77": 2.382, "Si96": 2.406, "Si75": 2.572}, "bond_angles_degrees": [93.3, 103.0, 109.7], "iao_charge": 0.02, "iao_charge_in_the_clean_stack": 0.01}, {"atom": "Si82", "bonds_angstrom": {"Si91": 2.337, "Si74": 2.338, "Si76": 2.342}, "bond_angles_degrees": [109.6, 111.1, 112.6], "iao_charge": -0.04, "iao_charge_in_the_clean_stack": 0.01}, {"atom": "Si102", "bonds_angstrom": {"Si110": 2.34, "Si95": 2.371, "Si111": 2.382}, "bond_angles_degrees": [95.3, 97.5, 122.1], "iao_charge": -0.14, "iao_charge_in_the_clean_stack": -0.08}], "distances_across_the_defect_angstrom": {"Si104–Si84": 2.79, "Si84–Si82": 3.78, "Si104–Si82": 3.87, "Si104–Si102": 3.88, "Si84–Si102": 3.9, "Si82–Si102": 4.21}, "largest_move_of_a_host_atom_angstrom": {"within 5 Å": 0.56, "beyond": 0.21}, "hirshfeld_spins": {"Si102": 0.49, "Si82": -0.48}, "localised_orbitals": [{"eV": -0.11, "spin": "up", "filling": 1.0, "share_on_the_near_atoms": 0.51, "largest_shares": {"Si102": 0.26, "Si114": 0.05, "Si109": 0.04, "Si110": 0.04}}, {"eV": -0.09, "spin": "down", "filling": 1.0, "share_on_the_near_atoms": 0.48, "largest_shares": {"Si82": 0.23, "Si88": 0.04, "Si65": 0.03}}, {"eV": 1.05, "spin": "up", "filling": 0.0, "share_on_the_near_atoms": 0.68, "largest_shares": {"Si82": 0.3, "Si104": 0.08, "Si84": 0.06}}, {"eV": 1.13, "spin": "down", "filling": 0.0, "share_on_the_near_atoms": 0.65, "largest_shares": {"Si102": 0.26, "Si84": 0.08, "Si104": 0.07, "Si75": 0.04}}, {"eV": 1.26, "spin": "up", "filling": 0.0, "share_on_the_near_atoms": 0.58, "largest_shares": {"Si84": 0.15, "Si104": 0.1, "Si82": 0.08, "Si75": 0.07}}], "included_correction_for_periodic_images_eV": 0.0, "near_atoms_angstrom": {"Si104": [0.31, 1.76, 0.95], "Si84": [1.67, 0.39, -1.07], "Si102": [0.02, -2.08, 1.44], "Si82": [-2.06, 0.01, -1.56], "Si112": [-1.73, 2.01, 2.31], "Si75": [1.7, -1.59, -2.71], "Si95": [-0.04, -3.79, -0.2], "Si96": [3.8, 0.21, 0.04], "Si97": [0.0, 3.87, -0.12], "Si113": [1.94, 2.0, 2.72], "Si77": [1.81, 2.01, -2.81], "Si91": [-3.9, -0.04, -0.13], "Si76": [-1.99, 1.95, -2.87], "Si74": [-2.04, -1.91, -2.9], "O207": [1.68, 0.62, 3.63], "Si110": [-2.04, -2.64, 2.4], "Si111": [2.09, -2.7, 2.45]}}, "change of HSE06's formation energy in a cell of twice the area, eV": 0.0, "higher_forms_without_the_electronic_search": {"HSE06": [{"eV_higher": 0.44, "net_spin_moment_mu_B": 2, "new_bonds_angstrom": {"Si102–Si104": 2.5}, "broken_bonds_angstrom": {"Si97–Si104": 3.65}}], "r²SCAN": [{"eV_higher": 0.23, "net_spin_moment_mu_B": 0}, {"eV_higher": 0.29, "net_spin_moment_mu_B": 0}, {"eV_higher": 0.41, "net_spin_moment_mu_B": 2, "new_bonds_angstrom": {"Si102–Si104": 2.5}, "broken_bonds_angstrom": {"Si97–Si104": 3.64}}]}}, {"charge": "−1", "formation_energy_eV": {"HSE06": 5.06, "HISS": 5.71, "r²SCAN": 4.66}, "in_HSE06": {"net_spin_moment_mu_B": 1, "atoms": [{"atom": "Si104", "bonds_angstrom": {"Si97": 2.39, "Si113": 2.407, "Si112": 2.476}, "bond_angles_degrees": [91.7, 98.4, 109.4], "iao_charge": -0.04, "iao_charge_in_the_clean_stack": -0.08}, {"atom": "Si84", "bonds_angstrom": {"Si77": 2.393, "Si96": 2.432, "Si75": 2.588}, "bond_angles_degrees": [91.7, 100.9, 107.3], "iao_charge": 0.06, "iao_charge_in_the_clean_stack": 0.01}, {"atom": "Si82", "bonds_angstrom": {"Si74": 2.358, "Si76": 2.372, "Si91": 2.373}, "bond_angles_degrees": [100.3, 102.3, 102.7], "iao_charge": -0.28, "iao_charge_in_the_clean_stack": 0.01}, {"atom": "Si102", "bonds_angstrom": {"Si110": 2.344, "Si95": 2.372, "Si111": 2.387}, "bond_angles_degrees": [94.4, 97.3, 121.2], "iao_charge": -0.13, "iao_charge_in_the_clean_stack": -0.08}], "distances_across_the_defect_angstrom": {"Si104–Si84": 2.7, "Si84–Si82": 3.39, "Si104–Si82": 3.6, "Si84–Si102": 3.8, "Si104–Si102": 3.85, "Si82–Si102": 3.9}, "largest_move_of_a_host_atom_angstrom": {"within 5 Å": 0.6, "beyond": 0.23}, "hirshfeld_spins": {"Si102": 0.48}, "hyperfine_couplings_MHz": [{"atom": "Si102", "isotope": "Si-29", "isotropic": -325.0, "principal_values": [-443.1, -268.3, -263.6]}, {"atom": "Si114", "isotope": "Si-29", "isotropic": -50.1, "principal_values": [-63.6, -44.1, -42.5]}, {"atom": "Si82", "isotope": "Si-29", "isotropic": -52.9, "principal_values": [-57.5, -51.0, -50.1]}, {"atom": "Si109", "isotope": "Si-29", "isotropic": -39.2, "principal_values": [-50.1, -34.2, -33.2]}], "localised_orbitals": [{"eV": 0.17, "spin": "up", "filling": 1.0, "share_on_the_near_atoms": 0.53, "largest_shares": {"Si102": 0.24, "Si104": 0.04, "Si114": 0.04, "Si110": 0.04}}, {"eV": 0.47, "spin": "down", "filling": 1.0, "share_on_the_near_atoms": 0.67, "largest_shares": {"Si82": 0.29, "Si104": 0.06, "Si74": 0.05}}, {"eV": 0.48, "spin": "up", "filling": 1.0, "share_on_the_near_atoms": 0.66, "largest_shares": {"Si82": 0.3, "Si76": 0.05, "Si102": 0.05}}, {"eV": 1.42, "spin": "down", "filling": 0.0, "share_on_the_near_atoms": 0.64, "largest_shares": {"Si102": 0.28, "Si84": 0.05, "Si111": 0.05, "Si104": 0.04}}, {"eV": 1.52, "spin": "up", "filling": 0.0, "share_on_the_near_atoms": 0.55, "largest_shares": {"Si84": 0.16, "Si104": 0.12, "Si75": 0.09, "Si71": 0.05}}, {"eV": 1.56, "spin": "down", "filling": 0.0, "share_on_the_near_atoms": 0.59, "largest_shares": {"Si84": 0.13, "Si102": 0.11, "Si104": 0.1, "Si75": 0.06}}], "included_correction_for_periodic_images_eV": 0.06, "near_atoms_angstrom": {"Si84": [1.6, 0.4, -1.02], "Si104": [0.35, 1.75, 0.95], "Si82": [-1.74, -0.01, -1.39], "Si102": [0.02, -2.06, 1.41], "Si112": [-1.72, 2.01, 2.29], "Si75": [1.69, -1.58, -2.69], "Si95": [-0.05, -3.78, -0.21], "Si96": [3.79, 0.22, 0.01], "Si91": [-3.8, -0.04, -0.22], "Si97": [0.0, 3.86, -0.12], "Si77": [1.78, 1.99, -2.8], "Si113": [1.95, 2.01, 2.72], "Si76": [-2.01, 1.86, -2.83], "Si74": [-2.07, -1.83, -2.86], "O207": [1.7, 0.63, 3.64], "Si110": [-2.04, -2.63, 2.38], "Si111": [2.08, -2.69, 2.44]}}, "change of HSE06's formation energy in a cell of twice the area, eV": -0.04, "higher_forms_without_the_electronic_search": {"r²SCAN": [{"eV_higher": 0.08, "net_spin_moment_mu_B": 1}, {"eV_higher": 0.11, "net_spin_moment_mu_B": 1}]}}, {"charge": "−2", "formation_energy_eV": {"HSE06": 6.19, "HISS": 7.21, "r²SCAN": 5.48}, "in_HSE06": {"net_spin_moment_mu_B": 0, "atoms": [{"atom": "Si104", "bonds_angstrom": {"Si97": 2.411, "Si113": 2.416, "Si112": 2.464, "Si84": 2.633}, "bond_angles_degrees": [91.0, 98.1, 101.2, 107.1, 107.7, 146.8], "iao_charge": -0.01, "iao_charge_in_the_clean_stack": -0.08}, {"atom": "Si84", "bonds_angstrom": {"Si77": 2.402, "Si96": 2.455, "Si75": 2.595, "Si104": 2.633}, "bond_angles_degrees": [91.1, 98.8, 99.0, 105.0, 105.8, 151.7], "iao_charge": 0.09, "iao_charge_in_the_clean_stack": 0.01}, {"atom": "Si82", "bonds_angstrom": {"Si76": 2.361, "Si74": 2.362, "Si91": 2.386}, "bond_angles_degrees": [99.0, 102.8, 103.4], "iao_charge": -0.26, "iao_charge_in_the_clean_stack": 0.01}, {"atom": "Si102", "bonds_angstrom": {"Si110": 2.37, "Si111": 2.41, "Si95": 2.413}, "bond_angles_degrees": [86.0, 90.1, 110.1], "iao_charge": -0.36, "iao_charge_in_the_clean_stack": -0.08}], "distances_across_the_defect_angstrom": {"Si104–Si84": 2.63, "Si84–Si82": 3.32, "Si84–Si102": 3.51, "Si104–Si102": 3.51, "Si104–Si82": 3.56, "Si82–Si102": 3.74}, "new_bonds_angstrom": {"Si84–Si104": 2.63}, "largest_move_of_a_host_atom_angstrom": {"within 5 Å": 0.65, "beyond": 0.25}, "localised_orbitals": [{"eV": 0.72, "spin": "both", "filling": 1.0, "share_on_the_near_atoms": 0.66, "largest_shares": {"Si82": 0.2, "Si102": 0.08, "Si104": 0.07, "Si84": 0.05}}, {"eV": 0.94, "spin": "both", "filling": 1.0, "share_on_the_near_atoms": 0.67, "largest_shares": {"Si102": 0.26, "Si82": 0.11, "Si111": 0.07, "Si114": 0.04}}, {"eV": 1.89, "spin": "both", "filling": 0.0, "share_on_the_near_atoms": 0.39, "largest_shares": {"Si84": 0.11, "Si104": 0.08, "Si75": 0.06, "Si71": 0.03}}], "included_correction_for_periodic_images_eV": 0.25, "near_atoms_angstrom": {"Si84": [1.54, 0.39, -1.0], "Si104": [0.33, 1.72, 0.93], "Si102": [0.06, -1.76, 1.34], "Si82": [-1.73, 0.02, -1.41], "Si112": [-1.71, 2.0, 2.27], "Si75": [1.67, -1.58, -2.68], "Si95": [-0.05, -3.68, -0.11], "Si96": [3.76, 0.19, 0.02], "Si91": [-3.8, -0.06, -0.22], "Si77": [1.78, 1.98, -2.79], "Si97": [0.0, 3.87, -0.11], "Si113": [1.95, 2.0, 2.71], "Si76": [-2.02, 1.88, -2.84], "Si74": [-2.06, -1.83, -2.84], "Si110": [-1.92, -2.61, 2.33], "O207": [1.71, 0.63, 3.65], "Si111": [2.0, -2.69, 2.44]}}, "change of HSE06's formation energy in a cell of twice the area, eV": -0.17, "higher_forms_without_the_electronic_search": {"r²SCAN": [{"eV_higher": 0.09, "net_spin_moment_mu_B": 0}]}}, {"charge": "−3", "formation_energy_eV": {"HSE06": 7.55, "HISS": 8.97, "r²SCAN": 6.62}, "in_HSE06": {"net_spin_moment_mu_B": 1, "atoms": [{"atom": "Si104", "bonds_angstrom": {"Si112": 2.349, "Si97": 2.355, "Si113": 2.38, "Si84": 2.391}, "bond_angles_degrees": [98.9, 106.0, 108.9, 109.6, 111.3, 121.0], "iao_charge": -0.1, "iao_charge_in_the_clean_stack": -0.08}, {"atom": "Si84", "bonds_angstrom": {"Si104": 2.391, "Si82": 2.41, "Si102": 2.488}, "bond_angles_degrees": [99.8, 103.0, 104.8], "iao_charge": -0.1, "iao_charge_in_the_clean_stack": 0.01}, {"atom": "Si82", "bonds_angstrom": {"Si76": 2.36, "Si91": 2.363, "Si74": 2.39, "Si84": 2.41}, "bond_angles_degrees": [105.2, 105.9, 106.5, 106.7, 111.8, 119.7], "iao_charge": -0.03, "iao_charge_in_the_clean_stack": 0.01}, {"atom": "Si102", "bonds_angstrom": {"Si95": 2.389, "Si110": 2.415, "Si111": 2.426, "Si84": 2.488}, "bond_angles_degrees": [92.2, 93.7, 105.5, 113.2, 117.8, 124.1], "iao_charge": -0.1, "iao_charge_in_the_clean_stack": -0.08}, {"atom": "Si75", "bonds_angstrom": {"Si66": 2.351, "Si86": 2.362, "Si71": 2.364}, "bond_angles_degrees": [97.3, 97.6, 105.8], "iao_charge": -0.2, "iao_charge_in_the_clean_stack": 0.0}, {"atom": "Si77", "bonds_angstrom": {"Si68": 2.43, "Si87": 2.449, "Si72": 2.497}, "bond_angles_degrees": [93.4, 95.0, 96.7], "iao_charge": -0.02, "iao_charge_in_the_clean_stack": 0.0}, {"atom": "Si96", "bonds_angstrom": {"Si107": 2.372, "Si88": 2.392, "Si108": 2.43}, "bond_angles_degrees": [95.0, 108.6, 109.7], "iao_charge": -0.22, "iao_charge_in_the_clean_stack": 0.0}], "distances_across_the_defect_angstrom": {"Si104–Si84": 2.39, "Si84–Si82": 2.41, "Si84–Si102": 2.49, "Si82–Si102": 3.75, "Si104–Si82": 3.8, "Si104–Si102": 3.82}, "new_bonds_angstrom": {"Si82–Si84": 2.41, "Si84–Si102": 2.49, "Si84–Si104": 2.39}, "broken_bonds_angstrom": {"Si75–Si84": 3.46, "Si77–Si84": 2.91, "Si84–Si96": 3.39}, "largest_move_of_a_host_atom_angstrom": {"within 5 Å": 1.97, "beyond": 0.26}, "hirshfeld_spins": {"Si77": 0.17, "Si84": 0.17, "Si102": 0.06, "Si72": 0.06}, "hyperfine_couplings_MHz": [{"atom": "Si77", "isotope": "Si-29", "isotropic": -664.2, "principal_values": [-685.1, -656.0, -651.5]}, {"atom": "Si84", "isotope": "Si-29", "isotropic": -327.7, "principal_values": [-360.4, -314.8, -307.9]}, {"atom": "Si102", "isotope": "Si-29", "isotropic": -82.5, "principal_values": [-94.4, -78.1, -75.0]}, {"atom": "Si72", "isotope": "Si-29", "isotropic": -63.9, "principal_values": [-75.3, -59.6, -56.6]}], "localised_orbitals": [{"eV": 1.02, "spin": "down", "filling": 1.0, "share_on_the_near_atoms": 0.47, "largest_shares": {"Si96": 0.16, "Si75": 0.15, "Si108": 0.04, "Si77": 0.04}}, {"eV": 1.19, "spin": "up", "filling": 1.0, "share_on_the_near_atoms": 0.57, "largest_shares": {"Si84": 0.14, "Si96": 0.14, "Si75": 0.07, "Si77": 0.06}}, {"eV": 1.34, "spin": "down", "filling": 1.0, "share_on_the_near_atoms": 0.56, "largest_shares": {"Si84": 0.13, "Si96": 0.12, "Si75": 0.09, "Si77": 0.07}}, {"eV": 1.47, "spin": "up", "filling": 1.0, "share_on_the_near_atoms": 0.5, "largest_shares": {"Si77": 0.15, "Si84": 0.1, "Si75": 0.06, "Si96": 0.05}}], "included_correction_for_periodic_images_eV": 0.45, "near_atoms_angstrom": {"Si84": [0.3, 0.14, -0.3], "Si102": [0.11, -1.84, 1.18], "Si82": [-1.82, 0.01, -1.44], "Si104": [0.06, 1.97, 1.22], "Si77": [1.77, 1.4, -2.47], "Si96": [3.68, 0.31, -0.14], "Si95": [0.04, -3.73, -0.28], "Si75": [1.86, -1.57, -2.87], "Si91": [-3.83, -0.03, -0.18], "Si112": [-1.93, 2.3, 2.42], "Si110": [-1.93, -2.52, 2.29], "Si97": [0.01, 3.92, -0.11], "Si113": [1.9, 2.09, 2.73], "Si76": [-1.94, 1.89, -2.85], "Si74": [-1.93, -1.88, -2.9], "Si111": [2.11, -2.6, 2.32], "O207": [1.68, 0.71, 3.69], "Si107": [3.84, -1.78, 0.96], "Si87": [1.85, 3.67, -1.55], "Si86": [1.84, -3.67, -1.8], "Si68": [0.04, 1.83, -4.13], "Si66": [0.01, -1.92, -4.28], "Si108": [3.97, 2.07, 1.51], "Si72": [3.67, 1.8, -4.04], "Si88": [5.7, 0.04, -1.39], "Si71": [3.77, -1.93, -4.22]}}, "change of HSE06's formation energy in a cell of twice the area, eV": -0.03}], "HSE06's levels beyond that range, without the electronic search, eV": {"−3/−4": 1.78}, "charges_tried_and_not_held": {"r²SCAN": {"−4": "an electron lay in the stack's own empty states, wholly or in part"}}, "agreement_of_the_functionals": {"formation_energies_of_one_sign": "6 of 6"}, "run_times": ["r²SCAN relaxation in our DFT code, 61 runs (235 to 236 atoms): 60 to 2,539 s each on 16 vCPUs (AMD EPYC, AMD EPYC 9755, Intel Xeon, Intel Xeon 6975P-C).", "search of the defect's forms with the learned potential PET-MAD, 2 runs (235 atoms): 318 to 320 s each on 16 vCPUs (Intel Xeon).", "r²SCAN single point with a search for lower states in our DFT code, 8 runs (235 to 236 atoms): 93 to 766 s each on 16 vCPUs (AMD EPYC, Intel Xeon).", "r²SCAN rough single points on the proposed forms in our DFT code, 3 runs (235 atoms): 134 to 387 s each on 16 vCPUs (Intel Xeon).", "relaxations with a learned potential, and not DFT, 12 runs (235 atoms): 5 to 19 s each on one shared H100.", "HSE06 relaxation in our DFT code (236 atoms): 245 s on 16 vCPUs (AMD EPYC).", "HSE06 single point with a search for lower states in our DFT code (236 atoms): 29 s on one H200.", "HSE06 relaxation in our DFT code, 15 runs (235 to 471 atoms): 16 to 81 s each on one H100.", "HSE06 single point with a search for lower states in our DFT code, 14 runs (235 atoms): 30 to 139 s each on one H100.", "HISS single point with a search for lower states in our DFT code, 6 runs (235 atoms): 44 to 80 s each on one H100.", "HISS single point with a search for lower states in our DFT code (236 atoms): 48 s on one H200.", "TASK single point with a search for lower states in our DFT code, 6 runs (235 atoms): 12 to 18 s each on one H100.", "TASK single point with a search for lower states in our DFT code (236 atoms): 90 s on 16 vCPUs (AMD EPYC).", "HSE06 relaxation in our DFT code (472 atoms): 36 s on one H200.", "HSE06 relaxation in our DFT code (471 atoms): 3,163 s on 60 vCPUs (AMD EPYC)."]}